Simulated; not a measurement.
{"formula": "CsInO2", "space_group": "Pna2_1", "property": "orbital make-up of the electronic states", "method": {"name": "r²SCAN, with Löwdin's projections of the states", "program": "our DFT code", "known_error": "In our tests on 61 crystals, our DFT code and VASP agreed within 0.05 eV on a centre and 1 point on a share nine times in ten, but another choice of orbitals often changes a share by 10 to 60% of itself, and typically moves a centre by 0.1 eV, or by 0.3 for an early metal's d and 0.7 for a metal's p."}, "notes": ["Our DFT code projects the states on free atoms' orbitals, made orthogonal by Löwdin's method, and our own script averages over energy, so counts and shares are approximate.", "A shell's centre is the mean energy of the middle 80% of its filled states, over all its element's atoms, and its marks are the means around their 10% and 90% points. Its count includes its share of the bonds, so a formally empty shell has one too.", "What a shell has below the lowest energy that is counted, as in the 2s bands of N, O and F, is left out, so its count can be short.", "Energies are from the valence-band top, and states are counted down to −12 eV, or −17 for Cs 5p and In 5s. A shell may have gaps between its marks, so its centre is a mean and needn't be a level. Weight in a distant band can pull a mark far out, and the centre too.", "The shares of the highest filled and the lowest empty state are means over any states that are degenerate with them. Those within 0.3 eV can differ, since a flatter band nearby can outweigh that state.", "The empty d shell of Cs isn't projected on, so the other atoms' shares take in part of that weight.", "These states are calculated without spin–orbit coupling, which would split Cs 5p and In 5p.", "The remaining notes are on the crystal's structure and ground state.", "Another structure of this formula, one from OQMD in space group I-42d, lies 7 meV per atom below the crystal.", "The gap in r²SCAN is typically 20 to 30% too narrow, by our tests."], "caution": "Some of these results are doubtful; see the notes after them.", "structure": {"cell": {"a": 6.175, "b": 9.049, "c": 6.13}, "sites": [["Cs", "4a", 0.0155, 0.1237, 0], ["In", "4a", 0.0323, 0.6247, 0.014], ["O", "4a", 0.0144, 0.5663, 0.3393], ["O", "4a", 0.1544, 0.1927, 0.454]], "relaxed_in": "r²SCAN", "starting_structure": "a calculated one from the Alexandria database"}, "values": {"filled_shells": {"Cs 5p": {"electrons_per_atom": 5.9, "centre_eV": -6.92, "lower_mark_eV": -7.4, "upper_mark_eV": -6.3}, "In 5s": {"electrons_per_atom": 0.6, "centre_eV": -3.98, "lower_mark_eV": -5.6, "upper_mark_eV": -2.5}, "In 5p": {"electrons_per_atom": 0.9, "centre_eV": -2.37, "lower_mark_eV": -8.4, "upper_mark_eV": -0.8}, "O 2p": {"electrons_per_atom": 5.1, "centre_eV": -1.0, "lower_mark_eV": -3.4, "upper_mark_eV": -0.2}}, "shares_within_0.3_eV_of_the_valence_band_top_percent": {"O 2p": 94, "the rest": 5}, "shares_within_0.3_eV_of_the_conduction_band_bottom_percent": {"In 5s": 22, "O 2p": 17, "In 5p": 1, "the rest": 60}, "shares_of_the_highest_filled_state_percent": {"O 2p": 94, "the rest": 6}, "shares_of_the_lowest_empty_state_percent": {"In 5s": 21, "O 2p": 15, "the rest": 64}}, "ground_state": {"method": "r²SCAN", "program": "our DFT code", "energy_above_hull_meV_per_atom": 9, "magnetic_order": "none"}, "notes_on_the_results": {"notes": ["The highest energy at which Cs 5p holds most of the states is −6.36 eV, and the next band begins 1.25 eV above that.", "The rest of the states lies in shells that aren't named, such as most elements' outer s, or in no orbital, as between the atoms. At the conduction-band bottom it is so large that the named shells are a poor description. Most metals' empty p shells aren't projected on, so their neighbours' counts and shares take in part of that weight."]}, "run_times": {"this_property": ["Our DFT code, r²SCAN single point with density of states (16 atoms, 48 k-points, 486-point k-mesh for the density of states): 27 s on 16 vCPUs (AMD EPYC)."]}}